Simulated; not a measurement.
{"material": "amorphous SiO₂/largely crystalline HfO₂ with an oxide layer of 50% Tl and 50% Y", "family": "dipole layers between amorphous silica and largely crystalline hafnia", "design": {"dopant": "Y", "codopant": "Tl", "share": 50}, "added_cations_1e14_per_cm2": {"Tl": 3.63, "Y": 3.63}, "method": "Learned potentials made this structure. NEP89 quenched the two films, and PET-MAD relaxed them, and then, with every mass set to 25 u, melted the middle of the stack at 5000 K, held it at 3200 K for 4.5 ps, cooled it to 1400 K in 9 ps and then to 100 K, and relaxed it. r²SCAN at 500 eV (PAW, Γ point, dipole correction) then relaxed it for up to 12 steps, towards 0.12 eV/Å. Atoms tagged 0 stayed where the potentials put them, and those tagged 2 moved as one body. The undoped stacks' and crystalline oxides' values were calculated beforehand in the DFT code, with the same PAW files. A threshold shift is the vacuum step of a blank, which is the same stack with a layer of HfO₂, less this stack's.", "check_against_measurements": "This method missed its check: for six elements, differences between mean shifts were 0.32 V off, where 0.25 was allowed and predicting no change gives 0.44. That supports a large change's direction, and not its size. The other quantities are unchecked. No measured shift was compared for Tl. Measured with Y alone, in other stacks: −0.14 V for 0.1 nm of its oxide, and −0.22 V for 0.7 nm (Zheng et al., IEEE Transactions on Electron Devices, 2022).", "limits": "There is no silicon channel, gate metal or fixed charge, and the layer was put at the interface by hand. The potentials have no explicit long-range electrostatics. PET-MAD's energies favour large dipoles more than r²SCAN's do, so it probably exaggerates differences between layers. The slab's free faces can set its gap. The melt's height is fixed by an assumed volume for each oxide, which the added thickness mostly repeats.", "note": "This is one small glass. Its step scatters from glass to glass by 0.6 to 1.2 V, depending on the layer, so only the mean of many is a prediction. A state's shares are as the DFT code divides it among the atoms, and another division would give other shares.", "zero_of_the_shifts": "The blank only adds HfO₂ to HfO₂, which should shift nothing, yet its vacuum step lies 0.26 ± 0.05 V from that of the stack with no layer, for an unknown cause. So the zero of these shifts is unsure by about that much, and those from the blank were mostly more negative than the measured ones.", "threshold_shift_of_all_cells_V": {"mean": -0.823, "standard_error": 0.08, "cells": 124, "mean_from_the_stack_with_no_layer": -0.56}, "r2SCAN": {"vacuum_step_hafnia_less_silica_eV": -1.1, "slab_gap_eV": 3.59, "highest_filled_state_shares": {"O": 0.64, "Si": 0.0, "Hf": 0.03, "Tl": 0.32, "Y": 0.01}, "lowest_empty_state_shares": {"O": 0.37, "Si": 0.02, "Hf": 0.04, "Tl": 0.53, "Y": 0.04}, "threshold_shift_V": -0.485, "largest_force_left_eV_per_angstrom": 0.119, "dopants": {"Tl": {"effective_coordination_number": 3.35, "oxygen_bond_angstrom": 2.617, "share_of_its_oxygens_on_Si": 0.15, "share_of_its_oxygens_on_Hf": 0.77}, "Y": {"effective_coordination_number": 4.97, "oxygen_bond_angstrom": 2.227, "share_of_its_oxygens_on_Si": 0.24, "share_of_its_oxygens_on_Hf": 0.71}}, "Si_O_Si_bridges": 46, "oxygens_on_one_Si": 4, "O_O_bonds": 0}, "structure_from_the_learned_potentials": {"cell_angstrom": [10.5, 10.5, 29.0], "elements": "O O Si O O O O Si O O O Si O O O Si O Si Si O O O O O O O Si O Si Si O O O Si O O Si O Si O Si O O O O Si O O Si O Si O O O O Si O O Si O O Si Si O O Si Si O Si Si O O O Hf O Hf O Hf Hf Hf Hf Hf O O O O O Hf O O O O O O O Hf O Hf O Hf O Hf O O Hf O Hf O Hf O O O Hf O O O O Hf O O O O O Hf O Hf Hf O O O Hf O Hf O O O O Hf O Hf O O O O O Tl Tl O O O O O Y O Tl Y O Y Y Tl", "tags": "0111011001111001111101001101100101010000011001100000110001111011000011011112221212222212111212112221222111221211112221221212112112111111222221211111111111111111", "positions_angstrom": [[8.967, 6.445, 8.175], [9.893, 10.41, 12.849], [1.447, 3.392, 11.948], [4.993, 6.815, 9.712], [9.405, 0.626, 8.061], [6.943, 7.111, 16.794], [9.284, 5.072, 10.335], [9.169, 3.607, 6.306], [5.308, 5.463, 5.348], [7.356, 9.728, 12.28], [9.47, 6.675, 12.657], [6.808, 8.596, 11.207], [3.395, 7.903, 11.6], [7.286, 8.563, 7.939], [1.901, 3.538, 7.588], [0.601, 0.39, 11.937], [8.524, 0.67, 10.512], [2.046, 4.342, 8.985], [9.617, 10.489, 9.51], [2.753, 9.482, 9.647], [4.008, 9.13, 7.428], [3.634, 4.706, 9.122], [6.119, 5.39, 7.78], [0.86, 5.498, 8.849], [5.92, 9.453, 10.16], [7.68, 1.926, 13.049], [3.455, 10.267, 8.424], [8.024, 4.444, 12.445], [2.975, 9.412, 11.245], [6.698, 5.622, 6.228], [3.082, 10.198, 5.266], [0.466, 0.363, 10.306], [2.336, 0.606, 7.6], [7.582, 0.836, 11.823], [7.866, 4.524, 5.881], [1.113, 1.862, 12.333], [9.377, 0.523, 6.434], [7.292, 7.122, 5.873], [1.704, 3.716, 5.986], [3.676, 7.601, 5.132], [1.979, 0.696, 6.005], [1.738, 9.734, 12.219], [5.901, 7.572, 12.08], [3.804, 6.419, 7.312], [4.608, 0.813, 8.946], [4.176, 4.477, 13.065], [6.226, 1.41, 11.082], [8.884, 2.026, 5.982], [8.414, 7.812, 8.85], [9.402, 3.874, 7.892], [4.685, 5.792, 8.504], [0.396, 0.261, 5.857], [1.716, 3.504, 10.34], [2.767, 3.701, 12.847], [2.661, 4.949, 5.423], [9.754, 5.168, 8.796], [0.123, 4.007, 5.624], [4.072, 6.746, 16.91], [7.072, 3.487, 13.325], [4.294, 5.465, 11.801], [7.776, 7.64, 10.345], [7.172, 8.71, 6.305], [9.38, 5.226, 11.966], [4.065, 0.088, 11.535], [8.358, 9.813, 5.936], [4.127, 9.036, 5.811], [3.829, 6.07, 5.73], [2.122, 2.226, 5.429], [4.629, 6.916, 11.289], [5.207, 0.395, 10.407], [5.762, 9.239, 5.639], [9.596, 8.886, 9.203], [2.202, 4.159, 18.286], [7.396, 2.785, 18.322], [3.885, 1.451, 19.982], [3.893, 9.278, 22.333], [0.392, 5.396, 23.813], [2.14, 1.441, 23.436], [3.786, 8.113, 18.387], [7.389, 4.034, 22.343], [5.667, 5.448, 19.825], [2.142, 6.693, 23.441], [9.131, 5.444, 21.861], [7.393, 7.841, 23.868], [9.129, 0.193, 21.85], [0.391, 7.839, 23.863], [3.883, 9.431, 20.186], [0.391, 4.03, 22.338], [7.432, 9.467, 20.16], [2.359, 9.522, 18.048], [4.057, 3.626, 16.488], [5.644, 8.163, 22.052], [9.23, 1.772, 18.154], [2.14, 5.443, 21.857], [0.35, 4.761, 20.173], [8.858, 0.564, 16.332], [7.388, 2.588, 23.865], [7.39, 9.279, 22.333], [9.138, 2.917, 22.049], [9.0, 5.466, 19.647], [9.14, 8.163, 22.049], [0.39, 9.278, 22.334], [7.385, 0.146, 23.807], [9.346, 7.112, 18.548], [7.51, 8.178, 18.371], [0.36, 9.533, 20.083], [9.137, 1.443, 23.435], [5.639, 2.917, 22.051], [2.188, 0.36, 19.662], [5.642, 5.445, 21.859], [8.208, 9.593, 15.174], [4.059, 6.702, 19.795], [0.597, 2.627, 17.655], [7.403, 1.455, 19.856], [3.892, 0.144, 23.806], [2.142, 2.914, 22.046], [0.391, 2.587, 23.858], [9.264, 0.426, 19.758], [5.638, 0.194, 21.847], [3.891, 7.838, 23.863], [7.38, 4.193, 20.237], [2.141, 8.164, 22.049], [5.551, 1.659, 18.15], [5.642, 6.692, 23.446], [5.605, 9.182, 18.223], [3.93, 2.89, 18.437], [5.639, 1.439, 23.436], [7.161, 6.737, 19.725], [3.934, 4.183, 20.169], [0.383, 0.146, 23.806], [5.628, 0.246, 19.696], [0.542, 1.583, 19.725], [2.224, 5.49, 19.749], [8.925, 9.748, 17.951], [5.854, 4.325, 18.154], [0.225, 1.208, 16.195], [7.388, 5.397, 23.823], [9.14, 6.694, 23.445], [3.888, 2.586, 23.865], [3.891, 4.03, 22.34], [2.138, 0.191, 21.853], [2.381, 1.649, 17.898], [3.891, 5.396, 23.815], [1.848, 6.904, 18.416], [0.693, 4.004, 16.209], [9.271, 5.404, 15.703], [5.912, 8.78, 15.029], [0.224, 4.356, 12.389], [8.842, 4.296, 18.06], [4.114, 5.309, 14.446], [0.455, 8.47, 15.632], [7.454, 1.918, 16.43], [2.536, 5.139, 16.221], [7.033, 4.059, 14.834], [5.215, 1.651, 15.386], [9.643, 8.525, 13.911], [5.465, 3.47, 12.928], [0.413, 8.443, 17.815], [5.719, 5.355, 16.121], [2.145, 10.403, 15.342]]}, "structure_after_r2SCAN": {"cell_angstrom": [10.5, 10.5, 29.0], "elements": "O O Si O O O O Si O O O Si O O O Si O Si Si O O O O O O O Si O Si Si O O O Si O O Si O Si O Si O O O O Si O O Si O Si O O O O Si O O Si O O Si Si O O Si Si O Si Si O O O Hf O Hf O Hf Hf Hf Hf Hf O O O O O Hf O O O O O O O Hf O Hf O Hf O Hf O O Hf O Hf O Hf O O O Hf O O O O Hf O O O O O Hf O Hf Hf O O O Hf O Hf O O O O Hf O Hf O O O O O Tl Tl O O O O O Y O Tl Y O Y Y Tl", "tags": "0111011001111001111101001101100101010000011001100000110001111011000011011112221212222212111212112221222111221211112221221212112112111111222221211111111111111111", "positions_angstrom": [[8.967, 6.445, 8.175], [9.853, 10.252, 12.742], [1.513, 3.234, 11.884], [4.996, 6.764, 9.741], [9.405, 0.626, 8.061], [7.064, 6.346, 16.659], [9.302, 4.957, 10.318], [9.169, 3.607, 6.306], [5.308, 5.463, 5.348], [7.312, 9.625, 12.256], [9.571, 6.525, 12.559], [6.772, 8.512, 11.197], [3.407, 7.837, 11.605], [7.286, 8.563, 7.939], [1.901, 3.538, 7.588], [0.588, 0.275, 11.903], [8.519, 0.503, 10.436], [2.041, 4.332, 8.982], [9.662, 10.42, 9.464], [2.771, 9.446, 9.638], [4.008, 9.13, 7.428], [3.624, 4.712, 9.121], [6.119, 5.39, 7.78], [0.86, 5.498, 8.849], [5.849, 9.353, 10.159], [7.829, 1.75, 12.942], [3.455, 10.267, 8.424], [8.146, 4.3, 12.463], [2.986, 9.347, 11.236], [6.698, 5.622, 6.228], [3.082, 10.198, 5.266], [0.496, 0.3, 10.268], [2.336, 0.606, 7.6], [7.624, 0.67, 11.758], [7.866, 4.524, 5.881], [1.098, 1.74, 12.301], [9.377, 0.523, 6.434], [7.292, 7.122, 5.873], [1.704, 3.716, 5.986], [3.676, 7.601, 5.132], [1.979, 0.696, 6.005], [1.72, 9.612, 12.196], [5.917, 7.453, 12.079], [3.804, 6.419, 7.312], [4.608, 0.813, 8.946], [4.288, 4.228, 12.988], [6.273, 1.302, 11.045], [8.884, 2.026, 5.982], [8.414, 7.812, 8.85], [9.402, 3.874, 7.892], [4.685, 5.792, 8.504], [0.396, 0.261, 5.857], [1.733, 3.409, 10.282], [2.891, 3.441, 12.724], [2.661, 4.949, 5.423], [9.754, 5.168, 8.796], [0.123, 4.007, 5.624], [4.139, 5.835, 16.966], [7.211, 3.254, 13.245], [4.287, 5.386, 11.863], [7.79, 7.616, 10.333], [7.172, 8.71, 6.305], [9.476, 5.066, 11.932], [4.052, 0.044, 11.535], [8.358, 9.813, 5.936], [4.127, 9.036, 5.811], [3.829, 6.07, 5.73], [2.122, 2.226, 5.429], [4.625, 6.823, 11.316], [5.202, 0.332, 10.4], [5.762, 9.239, 5.639], [9.652, 8.828, 9.137], [2.321, 3.289, 18.158], [7.424, 1.917, 18.23], [3.956, 0.534, 19.856], [3.946, 8.301, 22.226], [0.444, 4.42, 23.706], [2.193, 0.464, 23.329], [3.813, 7.216, 18.381], [7.441, 3.057, 22.236], [5.68, 4.516, 19.744], [2.194, 5.716, 23.334], [9.184, 4.467, 21.754], [7.446, 6.865, 23.761], [9.182, -0.784, 21.743], [0.444, 6.862, 23.756], [3.919, 8.507, 20.11], [0.443, 3.054, 22.231], [7.482, 8.532, 20.074], [2.425, 8.646, 17.96], [4.104, 2.742, 16.309], [5.696, 7.186, 21.945], [9.303, 1.0, 18.121], [2.192, 4.466, 21.75], [0.384, 3.791, 20.002], [8.944, -0.193, 16.287], [7.441, 1.612, 23.758], [7.443, 8.303, 22.226], [9.19, 1.94, 21.942], [9.025, 4.57, 19.532], [9.193, 7.186, 21.942], [0.442, 8.302, 22.227], [7.438, -0.83, 23.7], [9.409, 6.267, 18.525], [7.586, 7.309, 18.32], [0.411, 8.623, 19.963], [9.189, 0.466, 23.328], [5.692, 1.94, 21.944], [2.246, -0.534, 19.577], [5.695, 4.469, 21.752], [8.327, 8.96, 15.002], [4.086, 5.772, 19.771], [0.677, 1.825, 17.581], [7.448, 0.523, 19.741], [3.945, -0.833, 23.699], [2.195, 1.937, 21.939], [0.444, 1.61, 23.751], [9.336, -0.44, 19.673], [5.691, -0.783, 21.74], [3.944, 6.861, 23.756], [7.422, 3.258, 20.13], [2.194, 7.187, 21.942], [5.621, 0.736, 18.014], [5.695, 5.716, 23.339], [5.647, 8.272, 18.162], [4.013, 1.974, 18.283], [5.691, 0.463, 23.329], [7.167, 5.797, 19.564], [3.981, 3.227, 20.067], [0.435, -0.831, 23.699], [5.688, -0.66, 19.585], [0.613, 0.678, 19.674], [2.268, 4.569, 19.649], [8.972, 8.92, 17.865], [5.841, 3.406, 18.067], [0.296, 0.448, 16.11], [7.44, 4.42, 23.716], [9.192, 5.717, 23.338], [3.94, 1.609, 23.758], [3.944, 3.053, 22.233], [2.19, -0.786, 21.746], [2.424, 0.769, 17.801], [3.943, 4.419, 23.708], [1.875, 6.043, 18.387], [0.746, 3.208, 16.168], [9.391, 4.812, 15.68], [6.029, 8.088, 15.064], [0.342, 4.246, 12.355], [8.755, 3.529, 17.898], [4.23, 4.824, 14.476], [0.55, 7.917, 15.573], [7.539, 1.157, 16.316], [2.622, 4.283, 16.103], [7.209, 3.588, 14.811], [5.391, 1.01, 15.008], [9.927, 8.257, 13.747], [5.633, 3.33, 12.766], [0.463, 7.597, 17.733], [5.804, 4.616, 16.136], [2.373, 9.698, 15.489]]}, "run_times": ["melt and quench of 2 cells with the learned potential PET-MAD, 64 runs (160 atoms): 2,143 to 5,660 s each on 4 vCPUs (AMD EPYC, Intel Xeon).", "r²SCAN relaxation, 124 runs (160 atoms): 97 to 1,588 s each on 16 vCPUs (AMD EPYC, Intel Xeon).", "HSE06 single point, 4 runs (160 atoms): 531 to 1,010 s each on 16 vCPUs (AMD EPYC, Intel Xeon)."]}